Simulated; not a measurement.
{"formula": "GeV4Te8", "space_group": "F-43m", "property": "plasma frequency and Fermi velocity", "method": {"name": "r²SCAN+rVV10", "program": "The DFT code and BoltzTraP2 26.3.1", "known_error": "In our tests on 28 metals, its plasma frequencies missed the measured ones by 13% in the median and were mostly too high, most of all in the magnets Fe and FeSn, at 1.7 and 2.6 times the measured."}, "notes": ["BoltzTraP2 interpolated the bands from 72 irreducible k-points. The sums over the Fermi surface are at 300 K, without spin–orbit coupling. The plasma frequency is Drude's, unscreened. All electrons are taken to have one mean free path λ, which isn't calculated. Correlations that make electrons heavier are left out.", "These are the figures of the magnetic order that is given, and can change much with that order.", "The remaining notes are on the crystal's structure and ground state.", "r²SCAN+rVV10 can give a metal moments that are too large, or that the real one lacks, and can choose the wrong order."], "caution": "The crystal's structure or ground state is in some doubt; see the notes after the results.", "structure": {"cell": {"a": 11.119}, "sites": [["Ge", "4a", 0, 0, 0], ["V", "16e", 0.3918, 0.3918, 0.3918], ["Te", "16e", 0.1387, 0.1387, 0.1387], ["Te", "16e", 0.6301, 0.6301, 0.6301]], "relaxed_in": "r²SCAN+rVV10", "starting_structure": "a calculated one, made by putting other elements into a structure from the Materials Project or the Crystallography Open Database and relaxing it with the learned potential PET-OMat"}, "values": {"plasma_frequency_eV": 1.55, "rms_fermi_velocity_1e5_m_per_s": 1.43, "resistivity_times_mean_free_path_1e-16_ohm_m2": 56.7, "spin_polarisation_of_current_percent": -45}, "ground_state": {"method": "r²SCAN+rVV10", "program": "dft", "energy_above_hull_meV_per_atom": 56, "magnetic_order": "ferromagnetic", "kind_of_order_is_decided_in_this_method": false}, "notes_on_the_results": {"notes": ["The mean plasma frequency is 0.82 eV for the majority spin and 1.32 eV for the minority spin, which add in squares. In these sums the two spins have 1.16 and 0.04 states per eV and atom, with root-mean-square velocities of 0.76 and 6.68 × 10⁵ m/s. With one relaxation time, the current's spin polarisation is 45%, in favour of the minority spin.", "The remaining notes are on the crystal's structure and ground state.", "The magnetic order is undecided, since the lowest states are too close to rank with confidence."]}, "run_times": {"this_property": ["r²SCAN+rVV10 single point with band energies, 5 runs (13 atoms, 8×8×8 k-mesh, spin-polarised): from 24 s (bands at 16 k-points) to 1.9 min (bands at 320 k-points) on 16 vCPUs, summing to 5.7 min.", "BoltzTraP2, band interpolation and Boltzmann transport, 3 runs (13 atoms, 7 bands): from 7 s (16 irreducible k-points) to 7 s (72 irreducible k-points) on 4 vCPUs (AMD EPYC), summing to 21 s.", "Together these used 92 vCPU-minutes."]}}